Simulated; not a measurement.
{"formula": "Zr3NbRu4", "space_group": "Pmmm", "property": "Mössbauer parameters", "of": {"nucleus": "99Ru"}, "method": {"name": "r²SCAN", "program": "dft", "known_error": "In our tests its isomer shifts missed 11 measured ones by 0.06 mm/s on average, of a range of 1.9."}, "notes": ["The parameters are for atoms at rest. Velocities are for the γ ray of 89.4 keV. The coupling is eQVzz, for the excited level's tabulated quadrupole moment Q of +231 mb (Stone, IAEA, INDC(NDS)-0833, 2021). A site's number counts its element's sites in the structure's order.", "The isomer shift is against Ru metal, from the density at the nucleus by a straight line that is fitted to the measured shifts of 11 sites. Four of those are complex ions, which we calculated in salts of our own choice. We haven't compared this nucleus's calculated couplings with measured ones."], "structure": {"cell": {"a": 3.234, "b": 4.576, "c": 9.129}, "sites": [["Zr", "1a", 0, 0, 0], ["Zr", "2r", 0, 0.5, 0.2537], ["Nb", "1c", 0, 0, 0.5], ["Ru", "1f", 0.5, 0.5, 0], ["Ru", "1h", 0.5, 0.5, 0.5], ["Ru", "2s", 0.5, 0, 0.2568]], "relaxed_in": "r²SCAN", "starting_structure": "a calculated one from the Alexandria database"}, "values": {"sites": {"Ru1": {"isomer_shift_mm_per_s": -0.05, "quadrupole_coupling_mm_per_s": -0.15, "Vzz_1e21_V_per_m2": -1.99, "asymmetry": 0.24, "Vzz_axis": "along a"}, "Ru2": {"isomer_shift_mm_per_s": -0.03, "quadrupole_coupling_mm_per_s": -0.25, "Vzz_1e21_V_per_m2": -3.22, "asymmetry": 0.04, "Vzz_axis": "along b"}, "Ru3": {"isomer_shift_mm_per_s": -0.03, "quadrupole_coupling_mm_per_s": -0.06, "Vzz_1e21_V_per_m2": -0.79, "asymmetry": 0.38, "Vzz_axis": "along c"}}, "mean_isomer_shift_mm_per_s": -0.03}, "ground_state": {"method": "r²SCAN", "program": "dft", "energy_above_hull_meV_per_atom": 28, "magnetic_order": "none"}, "notes_on_the_results": {"notes": ["By Löwdin's projections, Ru1's d orbitals hold 7.44 electrons, and dxy + dx²−y² − (dxz + dyz)/2 − dz² is −0.01, with z along the axis of Vzz; Ru2's d orbitals hold 7.37 electrons, and dxy + dx²−y² − (dxz + dyz)/2 − dz² is +0.06, with z along the axis of Vzz; Ru3's d orbitals hold 7.40 electrons, and dxy + dx²−y² − (dxz + dyz)/2 − dz² is +0.04, with z along the axis of Vzz. These counts move charge from anions to cations, so they compare only between sites with like neighbours, and to about 0.03 electron. A positive imbalance makes Vzz more positive, but uneven p orbitals, which aren't counted, often outweigh it."]}, "run_times": {"this_property": ["r²SCAN single point with electric field gradients, 2 runs (8 atoms): 12 s (1,300 k-points) and 28 s (2,940 k-points) on 16 vCPUs (AMD EPYC).", "r²SCAN single point (8 atoms, 640 k-points): 32 s on 4 vCPUs (AMD EPYC).", "Together these used 13 vCPU-minutes."]}}